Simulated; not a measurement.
{"formula": "Ag3In", "space_group": "P6_3/mmc", "property": "plasma frequency and Fermi velocity", "method": {"name": "r²SCAN", "program": "The DFT code and BoltzTraP2 26.3.1", "known_error": "In our tests on 28 metals, its plasma frequencies missed the measured ones by 13% in the median and were mostly too high, most of all in the magnets Fe and FeSn, at 1.7 and 2.6 times the measured."}, "notes": ["BoltzTraP2 interpolated the bands from 728 irreducible k-points. The sums over the Fermi surface are at 300 K, without spin–orbit coupling. The plasma frequency is Drude's, unscreened. All electrons are taken to have one mean free path λ, which isn't calculated. Correlations that make electrons heavier are left out."], "structure": {"cell": {"a": 5.944, "c": 4.797}, "sites": [["Ag", "6h", 0.8354, 0.6708, 0.25], ["In", "2c", "1/3", "2/3", 0.25]], "relaxed_in": "r²SCAN", "starting_structure": "a calculated one from the Alexandria database"}, "values": {"plasma_frequency_eV": 7.89, "rms_fermi_velocity_1e5_m_per_s": 12.0, "resistivity_times_mean_free_path_1e-16_ohm_m2": 9.97, "lowest_plasma_frequency_eV": 7.66, "highest_plasma_frequency_eV": 8.33, "resistivity_times_mean_free_path_along_best_axis_1e-16_ohm_m2": 9.13, "resistivity_times_mean_free_path_along_worst_axis_1e-16_ohm_m2": 10.4}, "ground_state": {"method": "r²SCAN", "program": "dft", "energy_above_hull_meV_per_atom": 0, "magnetic_order": "none"}, "notes_on_the_results": {"notes": ["The plasma frequency is 7.66 eV in the ab plane and 8.33 along c, with a root mean square of 7.89. On their own k-mesh, these sums have 0.30 states per eV and atom at the Fermi level.", "The resistivity times λ is 10.4 × 10⁻¹⁶ Ω m² in the ab plane and 9.13 along c, with a harmonic mean of 9.97."]}, "run_times": {"this_property": ["r²SCAN single point with band energies, 2 runs (8 atoms, 392 k-points): 8 s (bands at 60 k-points) and 12 s (bands at 128 k-points) on 4 vCPUs (AMD EPYC).", "r²SCAN single point with band energies, 5 runs (8 atoms, 392 k-points): from 10 s (bands at 300 k-points) to 20 s (bands at 320 k-points) on 16 vCPUs (Intel Xeon), summing to 85 s.", "BoltzTraP2, band interpolation and Boltzmann transport, 4 runs (8 atoms, 5 bands): from 11 s (60 irreducible k-points) to 13 s (728 irreducible k-points) on 4 vCPUs (AMD EPYC), summing to 48 s.", "Together these used 27 vCPU-minutes."]}}